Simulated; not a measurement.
{"formula": "K2ErBiSe4", "space_group": "P2/m", "property": "band gap", "method": {"name": "HSE06, without phonons or spin–orbit coupling, but for the values that name the coupling", "program": "Our DFT code (and our DFT code for the ground state's spin–orbit coupling)", "known_error": "In our tests on 56 compounds of Tl, Pb or Bi, HSE06 without spin–orbit coupling missed the measured gap by 0.5 eV on average, and was usually too wide."}, "notes": ["Real 4f levels can lie within the gap, and absorb light below it.", "In our tests on 16 gaps under 4 eV, HSE06 with the coupling was 0.2 eV narrower than measured on average, and it can be 1 eV narrower in an ionic crystal.", "Coordinates of k are in the reciprocal axes of the conventional cell.", "The remaining notes are on the crystal's structure and ground state.", "Er is calculated as trivalent, with its 4f electrons held in the core, so their moment and levels are left out. Its PAW file is pslibrary's, regenerated with an added f projector that was set by agreement with VASP."], "structure": {"cell": {"a": 7.31, "b": 4.189, "c": 7.933, "beta": 107.6}, "sites": [["K", "1a", 0, 0, 0], ["K", "1e", 0.5, 0.5, 0], ["Er", "1f", 0, 0.5, 0.5], ["Bi", "1g", 0.5, 0, 0.5], ["Se", "2m", 0.2275, 0, 0.7074], ["Se", "2n", 0.2534, 0.5, 0.2876]], "relaxed_in": "r²SCAN+rVV10", "starting_structure": "a calculated one from the Alexandria database"}, "values": {"band_gap_eV": 2.48, "gap_type": "indirect", "valence_top_at": "zone-boundary point k = (0.5, 0, 0)", "conduction_bottom_at": "zone-boundary point k = (0, 0, 0.5)", "least_direct_gap_eV": 2.58, "least_direct_gap_at": "zone-boundary point k = (0.5, 0, 0)", "band_gap_with_spin_orbit_eV": 1.95, "least_direct_gap_with_spin_orbit_eV": 2.02}, "ground_state": {"method": "r²SCAN+rVV10", "program": "Our DFT code, and our DFT code for spin–orbit coupling", "energy_above_hull_meV_per_atom": 2, "band_gap_eV": 2.2, "band_gap_with_spin_orbit_eV": 1.67, "magnetic_order_without_4f_moments": "none"}, "notes_on_the_results": {"notes": ["The gap with spin–orbit coupling is HSE06's, less the 0.53 eV that the coupling takes from the gap in r²SCAN+rVV10 on this structure. That is only an estimate. The least direct gap with it is estimated in the same way. HSE06 itself wasn't run with the coupling, which the build that ran it can't add with 4f electrons in the core.", "The remaining notes are on the crystal's structure and ground state.", "The earlier builds can't add it with PAW files that hold 4f electrons in the core. The two runs' gaps are 1.67 eV with the coupling and 2.19 eV without it, and the gap that is given adds that change to the ground state's own."]}, "run_times": {"this_property": ["Our DFT code, HSE06 single point with band energies (8 atoms, 48 k-points, bands at 5 k-points): 1.9 min on 16 vCPUs (Intel Xeon)."]}}